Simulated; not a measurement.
{"formula": "Zr4Ru2In5", "space_group": "P2/m", "property": "relaxed structure and formation energy", "method": {"name": "r²SCAN", "program": "dft", "known_error": "On alloys and other crystals with few anions or none in our tests, it missed measured formation enthalpies by 0.05 eV per atom and volumes by 1.5% on average. Its competing phases and elements may have used any of our builds. Put on one zero, their energies agreed within 0.13 meV per atom in nine of ten, but about one magnetic run in fifty ended in another state."}, "notes": ["A learned potential took the relaxation's first steps, and DFT finished it. No distortion of lower symmetry was looked for, except any that an order of spins or orbitals brings, so the crystal may be unstable against one.", "The hull is built from a list of measured and predicted phases of these elements, in the same method. Most of those were relaxed by a learned potential and then loosely by DFT, which in a few left the potential's cell as it was.", "In our tests the cohesive energies of 22 transition metals missed by 0.4 eV per atom on average, and a compound carries its elements' errors in proportion.", "The states at the Fermi level are averaged over about 0.1 eV.", "A label such as Zr1 counts that element's sites, in the structure's order.", "The formation energy is relative to ω-Zr (lower in r²SCAN than its usual form), hcp Ru and tetragonal In.", "Our list of phases has no other structure of this formula, so none was compared."], "values": {"formation_energy_eV_per_atom": -0.472, "energy_above_hull_meV_per_atom": 23, "cohesive_energy_eV_per_atom": 4.78, "band_gap_eV": 0.0, "states_at_fermi_level_per_eV_per_atom": 0.56, "unenhanced_sommerfeld_coefficient_mJ_per_K2_per_mol_of_atoms": 1.33, "density_g_per_cm3": 8.12, "volume_Å3_per_atom": 21.22, "magnetic_order": "none", "dimensions_of_bonding": 3, "is_polar": false, "nearest_neighbours_Å": {"Zr–Ru": 2.64, "Ru–In": 2.84, "In–In": 2.99}, "neighbours": {"Zr1": "4 Ru (2 at 2.74 and 2 at 2.82 Å), 6 In (4 at 3.23 and 2 at 3.24 Å) and 3 Zr (2 at 3.27 and 1 at 3.45 Å)", "Zr2": "2 Ru at 2.64 Å (77° apart), 8 In at 3.10 to 3.26 Å and 2 Zr at 3.27 Å", "Ru": "6 Zr (2 at 2.64, 2 at 2.74 and 2 at 2.82 Å), 2 In at 2.84 and 2.89 Å and 1 Ru at 2.87 Å", "In1": "6 In (2 at 2.99, 2 at 3.09 and 2 at 3.27 Å) and 4 Zr at 3.15 Å", "In2": "1 Ru at 2.89 Å, 5 In at 3.09 to 3.29 Å and 6 Zr (2 at 3.23, 2 at 3.24 and 2 at 3.26 Å)", "In3": "1 Ru at 2.84 Å, 5 In at 2.99 to 3.50 Å and 6 Zr (2 at 3.10, 2 at 3.18 and 2 at 3.23 Å)"}, "lowest_mixture_of_other_formulas": [{"formula": "ZrIn2", "space_group": "I4_1/amd", "share_of_atoms": 0.636, "formation_energy_eV_per_atom": -0.4, "structure_is_from": "the Materials Project"}, {"formula": "Zr3Ru4In", "space_group": "R-3m", "share_of_atoms": 0.242, "formation_energy_eV_per_atom": -0.633, "structure_is_from": "Alexandria"}, {"formula": "ZrRu", "space_group": "Pm-3m", "share_of_atoms": 0.121, "formation_energy_eV_per_atom": -0.72, "structure_is_from": "the Materials Project"}], "energy_above_that_mixture_meV_per_atom": 23}, "structure": {"cell": {"a": 7.627, "b": 3.271, "c": 9.381, "beta": 94.06}, "sites": [["Zr", "2m", 0.2913, 0, 0.5605], ["Zr", "2m", 0.316, 0, 0.1469], ["Ru", "2n", 0.4177, 0.5, 0.3576], ["In", "1b", 0, 0.5, 0], ["In", "2n", 0.0382, 0.5, 0.3297], ["In", "2n", 0.3387, 0.5, 0.8579]], "relaxed_in": "r²SCAN", "before_relaxation": {"source": "a calculated one, made by putting other elements into a structure from the Materials Project or the Crystallography Open Database and relaxing it with the learned potential PET-OMat", "space_group": "P2/m", "cell": {"a": 7.647, "b": 3.292, "c": 9.436, "beta": 94.35}, "sites": [["Zr", "2m", 0.2917, 0, 0.564], ["Zr", "2m", 0.3137, 0, 0.1491], ["Ru", "2n", 0.4189, 0.5, 0.359], ["In", "1b", 0, 0.5, 0], ["In", "2n", 0.039, 0.5, 0.3316], ["In", "2n", 0.3406, 0.5, 0.859]]}}, "notes_on_the_results": {"notes": ["No lower state came from starting with parallel or opposed spins."]}, "run_times": {"relaxation_and_ground_state": ["The learned potential PET-MAD, first guess at the structure, which DFT may not use (11 atoms): 15 s on 4 vCPUs (AMD EPYC).", "r²SCAN single point, 4 runs (11 atoms): from 13 s (144 k-points, light settings) to 28 s (48 k-points, spin-polarised) on 4 vCPUs, summing to 70 s.", "r²SCAN single point, 9 runs: from 6 s (11 atoms, 144 k-points, spin-polarised, light settings) to 19 s (22 atoms, 72 k-points, spin-polarised, light settings) on 16 vCPUs (AMD EPYC), summing to 1.9 min.", "r²SCAN relaxation (11 atoms, 160 k-points, 7 steps): 16 s on 16 vCPUs (AMD EPYC).", "r²SCAN single point with band energies (11 atoms, 180 k-points, bands at 289 k-points): 17 s on 16 vCPUs (AMD EPYC).", "Together these used 45 vCPU-minutes."]}}